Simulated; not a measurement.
{"material": "amorphous SiO₂/largely crystalline HfO₂ with an oxide layer of 75% Al and 25% Eu", "family": "dipole layers between amorphous silica and largely crystalline hafnia", "design": {"dopant": "Eu", "codopant": "Al", "share": 75}, "added_cations_1e14_per_cm2": {"Al": 5.44, "Eu": 1.81}, "method": "Learned potentials made this structure. NEP89 quenched the two films, and PET-MAD relaxed them, and then, with every mass set to 25 u, melted the middle of the stack at 5000 K, held it at 3200 K for 4.5 ps, cooled it to 1400 K in 9 ps and then to 100 K, and relaxed it. r²SCAN in VASP at 420 eV (PAW, Γ point, dipole correction) then relaxed it for up to 12 steps, towards 0.12 eV/Å. Atoms tagged 0 stayed where the potentials put them, and those tagged 2 moved as one body. A threshold shift is the vacuum step of a blank, which is the same stack with a layer of HfO₂, less this stack's. The learned potential is poor for open 4f shells, so it melted Y in place of Eu, and only the DFT relaxation tells the two apart. There Eu is trivalent, with its 4f electrons held in the core, so their levels are left out of the gap. Our DFT code has no PAW file of Eu, Gd or Yb with 4f in the core, so VASP calculated these cells. The undoped ones are our DFT code's.", "check_against_measurements": "This method missed its check: for six elements, differences between mean shifts were 0.32 V off, where 0.25 was allowed and predicting no change gives 0.44. That supports a large change's direction, and not its size. The other quantities are unchecked. Measured with Al alone, in other stacks: +40 mV for each 10¹⁴/cm² (Suarez-Segovia et al., IEEE Electron Device Letters), and +0.12 V for 0.56 nm of its oxide (Zheng et al., IEEE Transactions on Electron Devices, 2022). No measured shift was compared for Eu.", "limits": "There is no silicon channel, gate metal or fixed charge, and the layer was put at the interface by hand. The potentials have no explicit long-range electrostatics. PET-MAD's energies favour large dipoles more than r²SCAN's do, so it probably exaggerates differences between layers. The slab's free faces can set its gap. The melt's height is fixed by an assumed volume for each oxide, which the added thickness mostly repeats.", "note": "This is one small glass. Its step scatters from glass to glass by 0.6 to 1.2 V, depending on the layer, so only the mean of many is a prediction. A state's shares are of its weight inside VASP's PAW spheres, and another division would give other shares.", "zero_of_the_shifts": "The blank only adds HfO₂ to HfO₂, which should shift nothing, yet its vacuum step lies 0.26 ± 0.05 V from that of the stack with no layer, for an unknown cause. So the zero of these shifts is unsure by about that much, and those from the blank were mostly more negative than the measured ones.", "threshold_shift_of_all_cells_V": {"mean": 0.061, "standard_error": 0.088, "cells": 125, "mean_from_the_stack_with_no_layer": 0.329}, "r2SCAN": {"vacuum_step_hafnia_less_silica_eV": -1.629, "slab_gap_eV": 4.284, "highest_filled_state_shares": {"O": 0.9, "Si": 0.0, "Hf": 0.04, "Al": 0.0, "Eu": 0.06}, "lowest_empty_state_shares": {"O": 0.12, "Si": 0.0, "Hf": 0.87, "Al": 0.0, "Eu": 0.0}, "threshold_shift_V": -0.147, "largest_force_left_eV_per_angstrom": 0.051, "dopants": {"Al": {"effective_coordination_number": 4.2, "oxygen_bond_angstrom": 1.794, "share_of_its_oxygens_on_Si": 0.45, "share_of_its_oxygens_on_Hf": 0.59}, "Eu": {"effective_coordination_number": 5.74, "oxygen_bond_angstrom": 2.325, "share_of_its_oxygens_on_Si": 0.33, "share_of_its_oxygens_on_Hf": 0.67}}, "Si_O_Si_bridges": 42, "oxygens_on_one_Si": 12, "O_O_bonds": 0}, "structure_from_the_learned_potentials": {"cell_angstrom": [10.5, 10.5, 29.0], "elements": "O O Si O Si Si Si O O O O Si O O O O O O O Si O Si O Si O Si Si O O Si O Si O O O O O Si O O Si O Si Si O O Si O O O O Si Si O O O Si O Si O O O O O O O O Si O Si Si O O O O O Hf O O Hf Hf Hf O O Hf O O O O O Hf O O Hf Hf Hf Hf O O O O O Hf O Hf O O O Hf O O O O O O O Hf Hf Hf Hf Hf O Hf Hf O O O O O O Hf O O Hf O O O Hf O O Hf O O O O O Al O Eu O O Eu O Al O Al Al O Al O O O Al O", "tags": "10101110010010010110101010010010010000111011101000000100111001110110001011212111111121122221121212111121122121122222111111212111111121111221111111111111111111111111", "positions_angstrom": [[3.496, 1.384, 9.971], [4.858, 1.587, 7.582], [4.908, 6.795, 9.478], [4.294, 5.002, 6.66], [0.862, 3.427, 11.367], [2.777, 1.031, 11.365], [4.654, 2.595, 13.306], [9.667, 4.363, 6.065], [8.791, 8.791, 8.208], [1.279, 1.801, 11.482], [9.619, 6.216, 7.728], [8.195, 3.984, 6.685], [4.241, 5.613, 10.326], [8.882, 0.385, 5.113], [7.023, 5.058, 6.329], [10.242, 3.592, 10.209], [2.601, 3.229, 5.849], [2.621, 9.907, 11.373], [7.74, 2.594, 10.453], [2.325, 1.642, 5.949], [3.489, 6.103, 12.751], [7.65, 1.052, 5.959], [1.013, 8.031, 12.592], [9.894, 7.629, 8.464], [6.201, 9.419, 12.648], [5.708, 5.776, 6.917], [1.197, 8.036, 6.188], [9.218, 6.574, 12.543], [0.794, 8.129, 7.786], [0.125, 5.529, 6.634], [5.326, 8.046, 10.423], [8.999, 10.402, 8.214], [2.305, 1.253, 7.553], [4.724, 3.809, 12.223], [0.942, 1.291, 5.207], [7.701, 0.554, 7.511], [5.988, 5.991, 8.505], [3.509, 1.893, 8.459], [6.713, 10.405, 10.332], [7.741, 7.969, 10.959], [3.675, 4.964, 11.686], [0.524, 9.231, 5.336], [6.467, 8.956, 11.133], [2.152, 9.14, 12.725], [0.07, 3.764, 12.771], [8.339, 3.732, 8.282], [0.575, 4.11, 14.296], [3.242, 3.494, 8.469], [4.696, 9.592, 7.025], [5.389, 7.23, 6.255], [7.774, 2.646, 5.906], [4.857, 0.524, 6.324], [4.173, 8.086, 6.933], [8.226, 5.277, 10.475], [3.883, 7.493, 8.427], [3.593, 0.827, 5.34], [8.635, 3.832, 9.864], [7.866, 7.648, 16.978], [8.774, 6.725, 11.02], [1.544, 5.079, 7.294], [6.196, 0.616, 5.426], [8.178, 0.86, 12.274], [2.239, 4.234, 11.281], [9.978, 7.247, 10.029], [0.556, 6.672, 5.568], [9.15, 0.498, 9.724], [1.505, 5.464, 14.443], [10.387, 0.167, 5.693], [2.803, 8.039, 6.072], [2.924, 4.26, 7.064], [7.893, 0.985, 10.67], [10.269, 0.291, 7.304], [7.659, 9.55, 19.479], [7.975, 2.572, 19.599], [6.12, 4.373, 22.063], [4.687, 8.925, 16.901], [1.846, 6.12, 23.04], [5.056, 6.132, 20.672], [3.672, 1.492, 12.619], [1.451, 6.025, 19.43], [0.429, 6.202, 16.239], [4.385, 0.274, 17.487], [9.568, 9.439, 17.836], [8.517, 7.758, 21.044], [9.531, 0.871, 22.818], [0.154, 0.04, 15.705], [8.484, 0.765, 21.141], [6.119, 0.873, 22.07], [8.317, 2.621, 23.164], [3.175, 7.871, 23.001], [7.008, 6.125, 21.445], [5.938, 1.327, 17.347], [8.049, 4.206, 17.395], [1.846, 9.617, 23.043], [4.103, 7.865, 21.138], [7.009, 2.622, 21.445], [2.182, 2.818, 18.903], [8.315, 6.115, 23.16], [7.602, 6.057, 19.259], [0.511, 4.063, 19.363], [9.989, 6.132, 18.138], [3.464, 3.405, 17.098], [9.532, 4.371, 22.805], [1.976, 7.658, 15.752], [8.912, 0.679, 19.082], [3.171, 0.869, 22.991], [0.094, 2.613, 22.101], [1.984, 5.946, 17.545], [7.009, 9.623, 21.448], [8.513, 4.52, 21.084], [2.538, 6.181, 21.214], [8.314, 9.617, 23.171], [0.093, 6.118, 22.104], [0.093, 9.617, 22.113], [6.118, 7.873, 22.072], [0.806, 4.366, 23.878], [4.122, 4.375, 21.18], [4.122, 0.909, 21.161], [8.852, 9.27, 15.838], [8.983, 4.303, 19.099], [3.638, 7.292, 17.288], [6.158, 4.451, 15.847], [9.531, 7.871, 22.813], [2.033, 9.688, 15.511], [3.173, 4.373, 22.99], [8.993, 1.643, 17.361], [0.373, 0.732, 19.509], [3.3, 0.989, 19.135], [9.243, 9.43, 13.726], [5.098, 2.641, 20.586], [6.912, 5.845, 17.193], [2.572, 9.663, 21.124], [0.805, 0.871, 23.887], [8.864, 7.854, 18.941], [10.08, 4.531, 15.514], [3.053, 7.705, 19.272], [0.397, 7.913, 19.656], [1.844, 2.618, 23.038], [0.804, 7.865, 23.885], [5.041, 9.634, 20.551], [1.478, 9.586, 19.366], [3.047, 4.521, 19.448], [9.894, 7.556, 15.179], [2.598, 2.562, 21.12], [3.191, 8.562, 13.844], [2.185, 9.585, 17.545], [10.32, 1.774, 16.223], [7.395, 10.47, 15.209], [7.274, 2.41, 16.021], [1.298, 2.682, 14.677], [9.213, 2.122, 14.858], [10.149, 0.964, 13.355], [3.936, 3.221, 14.663], [6.924, 0.25, 13.509], [1.559, 10.395, 13.608], [9.963, 7.869, 13.386], [2.645, 2.453, 15.831], [1.268, 2.242, 17.143], [4.426, 4.457, 15.962], [3.939, 6.093, 15.532], [6.02, 1.831, 13.772], [5.1, 6.076, 17.819], [2.892, 6.733, 14.243], [3.301, 0.782, 15.834]]}, "structure_after_r2SCAN": {"cell_angstrom": [10.5, 10.5, 29.0], "elements": "O O Si O Si Si Si O O O O Si O O O O O O O Si O Si O Si O Si Si O O Si O Si O O O O O Si O O Si O Si Si O O Si O O O O Si Si O O O Si O Si O O O O O O O O Si O Si Si O O O O O Hf O O Hf Hf Hf O O Hf O O O O O Hf O O Hf Hf Hf Hf O O O O O Hf O Hf O O O Hf O O O O O O O Hf Hf Hf Hf Hf O Hf Hf O O O O O O Hf O O Hf O O O Hf O O Hf O O O O O Al O Eu O O Eu O Al O Al Al O Al O O O Al O", "tags": "10101110010010010110101010010010010000111011101000000100111001110110001011212111111121122221121212111121122121122222111111212111111121111221111111111111111111111111", "positions_angstrom": [[3.5, 1.348, 9.962], [4.858, 1.587, 7.582], [4.881, 6.751, 9.475], [4.294, 5.002, 6.66], [0.848, 3.322, 11.364], [2.784, 0.947, 11.344], [4.63, 2.53, 13.3], [9.667, 4.363, 6.065], [8.791, 8.791, 8.208], [1.279, 1.697, 11.448], [9.619, 6.216, 7.728], [8.195, 3.984, 6.685], [4.201, 5.557, 10.3], [8.882, 0.385, 5.113], [7.023, 5.058, 6.329], [10.199, 3.496, 10.238], [2.601, 3.229, 5.849], [2.652, 9.817, 11.36], [7.689, 2.529, 10.435], [2.325, 1.642, 5.949], [3.422, 6.015, 12.727], [7.65, 1.052, 5.959], [1.087, 7.905, 12.617], [9.894, 7.629, 8.464], [6.13, 9.365, 12.643], [5.708, 5.776, 6.917], [1.197, 8.036, 6.188], [9.279, 6.444, 12.514], [0.794, 8.129, 7.786], [0.125, 5.529, 6.634], [5.312, 7.967, 10.448], [8.999, 10.402, 8.214], [2.305, 1.253, 7.553], [4.69, 3.746, 12.218], [0.942, 1.291, 5.207], [7.701, 0.554, 7.511], [5.988, 5.991, 8.505], [3.509, 1.893, 8.459], [6.698, 10.316, 10.312], [7.728, 7.897, 11.029], [3.639, 4.889, 11.653], [0.524, 9.231, 5.336], [6.448, 8.883, 11.142], [2.222, 9.032, 12.721], [0.089, 3.619, 12.796], [8.339, 3.732, 8.282], [0.585, 3.957, 14.325], [3.242, 3.494, 8.469], [4.696, 9.592, 7.025], [5.389, 7.23, 6.255], [7.774, 2.646, 5.906], [4.857, 0.524, 6.324], [4.173, 8.086, 6.933], [8.209, 5.225, 10.466], [3.883, 7.493, 8.427], [3.593, 0.827, 5.34], [8.602, 3.772, 9.868], [7.864, 7.471, 16.933], [8.775, 6.662, 11.017], [1.544, 5.079, 7.294], [6.196, 0.616, 5.426], [8.12, 0.768, 12.266], [2.214, 4.139, 11.248], [9.96, 7.233, 10.029], [0.556, 6.672, 5.568], [9.141, 0.469, 9.737], [1.492, 5.332, 14.464], [10.387, 0.167, 5.693], [2.803, 8.039, 6.072], [2.924, 4.26, 7.064], [7.853, 0.92, 10.662], [10.269, 0.291, 7.304], [7.664, 9.373, 19.457], [7.983, 2.411, 19.586], [6.135, 4.201, 22.012], [4.749, 8.754, 16.904], [1.861, 5.948, 22.989], [5.07, 5.959, 20.653], [3.659, 1.42, 12.608], [1.467, 5.862, 19.412], [0.428, 6.061, 16.24], [4.418, 0.085, 17.477], [9.476, 9.3, 17.76], [8.54, 7.587, 21.0], [9.546, 0.699, 22.766], [0.161, -0.128, 15.7], [8.494, 0.592, 21.099], [6.134, 0.701, 22.019], [8.332, 2.449, 23.113], [3.19, 7.699, 22.95], [7.023, 5.954, 21.394], [5.978, 1.124, 17.371], [8.014, 4.09, 17.4], [1.861, 9.445, 22.992], [4.126, 7.693, 21.112], [7.024, 2.45, 21.394], [2.221, 2.669, 18.882], [8.33, 5.943, 23.109], [7.591, 5.919, 19.238], [0.534, 3.891, 19.301], [9.989, 5.963, 18.144], [3.474, 3.275, 17.111], [9.548, 4.2, 22.754], [1.948, 7.532, 15.714], [8.927, 0.506, 19.05], [3.186, 0.697, 22.94], [0.109, 2.441, 22.05], [1.979, 5.834, 17.532], [7.024, 9.451, 21.397], [8.538, 4.363, 21.036], [2.556, 6.025, 21.18], [8.329, 9.445, 23.119], [0.108, 5.947, 22.053], [0.108, 9.445, 22.062], [6.133, 7.701, 22.02], [0.821, 4.194, 23.826], [4.147, 4.208, 21.15], [4.146, 0.736, 21.13], [8.829, 9.088, 15.786], [9.0, 4.133, 19.06], [3.619, 7.174, 17.26], [6.136, 4.365, 15.843], [9.546, 7.699, 22.762], [2.036, 9.561, 15.49], [3.188, 4.201, 22.938], [9.077, 1.591, 17.413], [0.364, 0.479, 19.49], [3.312, 0.798, 19.109], [9.28, 9.259, 13.696], [5.108, 2.471, 20.551], [6.875, 5.716, 17.204], [2.608, 9.487, 21.105], [0.82, 0.699, 23.836], [8.872, 7.701, 18.901], [10.099, 4.378, 15.556], [3.07, 7.553, 19.261], [0.409, 7.783, 19.577], [1.86, 2.446, 22.987], [0.819, 7.694, 23.834], [5.06, 9.463, 20.515], [1.558, 9.407, 19.345], [3.048, 4.375, 19.442], [9.891, 7.39, 15.172], [2.619, 2.388, 21.08], [3.241, 8.457, 13.863], [2.245, 9.374, 17.513], [10.366, 1.604, 16.234], [7.434, 10.354, 15.152], [7.29, 2.318, 16.022], [1.33, 2.544, 14.704], [9.263, 1.997, 14.879], [10.153, 0.83, 13.315], [3.934, 3.118, 14.68], [6.868, 0.185, 13.495], [1.612, 10.28, 13.598], [10.027, 7.714, 13.385], [2.683, 2.3, 15.844], [1.327, 2.032, 17.152], [4.408, 4.367, 15.993], [3.906, 5.981, 15.519], [5.996, 1.761, 13.751], [5.045, 5.921, 17.788], [2.862, 6.626, 14.234], [3.331, 0.624, 15.842]]}, "run_times": ["melt and quench of 2 cells with the learned potential PET-MAD, 64 runs (164 atoms): 3,118 to 6,490 s each on 4 vCPUs (AMD EPYC).", "r²SCAN relaxation in VASP, 128 runs (164 atoms): 824 to 10,440 s each on 16 vCPUs (AMD EPYC, Intel Xeon).", "HSE06 single point in VASP, 4 runs (164 atoms): 1,146 to 2,116 s each on 16 vCPUs (AMD EPYC)."]}